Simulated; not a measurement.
{"formula": "NaNdO2", "space_group": "I4_1/amd", "property": "band gap", "method": {"name": "HSE06, without phonons or spin–orbit coupling", "program": "our DFT code"}, "notes": ["Real 4f levels can lie within the gap, and absorb light below it.", "Coordinates of k are in the reciprocal axes of the conventional cell.", "The remaining notes are on the crystal's structure and ground state.", "Nd is calculated as trivalent, with its 4f electrons held in the core, so their moment and levels are left out. Its PAW file is pslibrary's, regenerated with an added f projector that was set by agreement with VASP."], "caution": "The crystal's structure or ground state is in some doubt; see the notes after the results.", "values": {"band_gap_eV": 4.93, "gap_type": "indirect", "valence_top_at": "zone-boundary point k = (0, 0, 1)", "conduction_bottom_at": "Γ", "least_direct_gap_eV": 4.97, "least_direct_gap_at": "Γ"}, "structure": {"origin_choice": 2, "cell": {"a": 4.748, "c": 10.958}, "sites": [["Na", "4a", 0, 0.75, 0.125], ["Nd", "4b", 0, 0.25, 0.375], ["O", "8e", 0, 0.25, 0.1552]], "relaxed_in": "r²SCAN", "starting_structure": "a calculated one from the Materials Project"}, "ground_state": {"method": "r²SCAN", "program": "our DFT code", "energy_above_hull_meV_per_atom": 0, "band_gap_eV": 4.04, "magnetic_order_without_4f_moments": "none"}, "notes_on_the_results": {"notes": ["The remaining notes are on the crystal's structure and ground state.", "Learned potentials relaxed some other structures of this formula and put them higher, and DFT didn't calculate them, so one may still be lower."], "on_the_method": {"known_error": "In our tests on crystals other than halides to which it gave 4 to 6 eV, HSE06 missed 14 measured band gaps by 0.4 eV on average, nearly always too narrow, and 28 edges of absorption by as much, either way."}}, "run_times": {"this_property": ["Our DFT code, HSE06 single point with band energies (8 atoms, 75 k-points, bands at 3 k-points): 32 s on 16 vCPUs (AMD EPYC)."]}}